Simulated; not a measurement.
{"formula": "Sr2CaSnN", "space_group": "P4/mmm", "property": "Mössbauer parameters", "of": {"nucleus": "119Sn"}, "method": {"name": "r²SCAN+rVV10", "program": "dft", "known_error": "In our tests its isomer shifts missed 27 measured ones by 0.12 mm/s on average, and its splittings were typically a quarter off, and too large for tin(II)."}, "notes": ["The parameters are for atoms at rest. Velocities are for the γ ray of 23.87 keV. The splitting has the sign of eQVzz, for the excited level's tabulated quadrupole moment Q of −132 mb (Stone, IAEA, INDC(NDS)-0833, 2021).", "The isomer shift is against CaSnO₃ or SnO₂, from the density at the nucleus by a straight line that is fitted to the measured shifts of 27 sites. How well it ranks similar crystals hasn't been tested.", "Spin–orbit coupling is left out, which can move the gradients at and beside Sn. In our tests it moved some heavy elements' by next to nothing, and Bi's in Bi₂Se₃ by over half."], "values": {"sites": {"Sn": {"isomer_shift_mm_per_s": 1.95, "quadrupole_splitting_mm_per_s": -1.13, "Vzz_1e21_V_per_m2": 13.6, "asymmetry": 0, "Vzz_axis": "along c"}}}, "structure": {"cell": {"a": 5.26, "c": 4.806}, "sites": [["Sr", "2e", 0, 0.5, 0.5], ["Ca", "1a", 0, 0, 0], ["Sn", "1c", 0.5, 0.5, 0], ["N", "1b", 0, 0, 0.5]], "relaxed_in": "r²SCAN+rVV10", "starting_structure": "a calculated one from the Alexandria database"}, "ground_state": {"method": "r²SCAN+rVV10", "program": "dft", "energy_above_hull_meV_per_atom": 28, "magnetic_order": "none"}, "notes_on_the_results": {"notes": ["By Löwdin's projections, Sn's valence shell holds 1.36 s and 3.17 p electrons, of which the p orbital along the axis of Vzz holds 0.93 electrons, and the two across it 1.12 each on average. These counts move charge from anions to cations, so they compare only between sites with like neighbours, and to about 0.03 electron. In our tests an imbalance of under 0.2 electron followed the gradient poorly. In a few test crystals an s electron was worth about +3.6 mm/s of shift, and a p electron −0.4."]}, "run_times": {"this_property": ["r²SCAN+rVV10 single point with electric field gradients (5 atoms, 2,904 k-points): 9 s on 16 vCPUs (AMD EPYC).", "r²SCAN+rVV10 single point with electric field gradients (5 atoms, 1,296 k-points): 13 s on 4 vCPUs (AMD EPYC).", "r²SCAN+rVV10 single point (5 atoms, 640 k-points): 14 s on 4 vCPUs (Intel Xeon).", "Together these used 4.2 vCPU-minutes."]}}